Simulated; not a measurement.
{"formula": "Ag3Fe(CN)6", "space_group": "P-31m", "property": "magnetic ordering temperature, exchange couplings and magnons", "method": {"name": "r²SCAN fit to collinear orders' energies, with a classical Monte Carlo", "program": "The DFT code and UppASD 6.0.2", "known_error": "On insulators in our tests, it came within a quarter of the measured ordering temperature for 8 of 17, and was mostly too high."}, "notes": ["Those differ slightly, which adds to the error of any difference between the runs, and can by itself fail a check.", "These values belong to the calculated collinear order, which may well not be the real one, and another order would have others.", "The couplings are from the energies of collinear orders, with the relaxed crystal held. 6 runs were made, in cells of up to 32 atoms. The k-meshes have 36 to 48 points. The order's distortion, which is averaged out of the structure, is left out of these runs too. It lowers the calculated order, so the model can understate that order's stability and its ordering temperature.", "The Curie–Weiss temperature is much rougher than an ordering temperature, and can have the wrong sign where couplings compete.", "With the same couplings, quantum spins S would have mean-field and Curie–Weiss temperatures (S + 1)/S times as large as these classical ones.", "For Cr, Mn, Fe and Ni, r²SCAN's couplings are about 1.2 to 2.2 times too strong (judging by Alaei et al., arXiv:2504.15764). Classical spins order too low, which partly hides that in the temperature.", "The remaining notes are on the crystal's structure and ground state.", "r²SCAN can choose the wrong magnetic order, or give one to a crystal that really has none."], "caution": "Some of these results are doubtful; see the notes after them.", "structure": {"cell": {"a": 6.642, "c": 7.526}, "sites": [["Ag", "3f", 0.5, 0, 0], ["Fe", "1b", 0, 0, 0.5], ["C", "6k", 0.2245, 0, 0.3431], ["N", "6k", 0.3471, 0, 0.2334]], "relaxed_in": "r²SCAN", "starting_structure": "a calculated one from the Materials Project"}, "values": {"curie_temperature_K": null}, "ground_state": {"method": "r²SCAN", "program": "dft", "energy_above_hull_meV_per_atom": 436, "magnetic_order": "ferromagnetic", "kind_of_order_is_decided_in_this_method": false}, "notes_on_the_results": {"notes": ["The fit is too poor for any of the figures below to be given as a value. Such a misfit comes from couplings of more than two spins, from orbitals that are filled differently in different orders, or from longer couplings than could be fitted.", "They are fitted to E = −Σ J e·e over pairs of unit vectors, so a positive J favours parallel spins. There are 2 couplings, out to 7.5 Å, which take in those of longer bonds. Of the couplings, 1 is too small to tell from none, and taken as none. The fit misses the energies by 9.5 meV per spin, where those energies span 27 meV per spin. The spins are Fe 1.0 μB, by the orders' net moments.", "The chief couplings in meV, each with the first atom's number of such neighbours: Fe–Fe +6.84 (2 at 7.53 Å).", "All of one atom's couplings add up to: Fe +13.7 meV.", "In the model this order is stable against every small turn, so no spiral, canting or other order lies lower.", "In a classical Monte Carlo (UppASD) it orders at 1.5 K, against 53 K in mean field. Its couplings of over a twentieth of the strongest join the spins only into chains. The Monte Carlo's figure then rests on what little holds the order together, and on the shape of the sample that was simulated, so it isn't given as a value. Whether and where the real crystal orders would also depend on quantum fluctuations and on the anisotropy, which is left out. The Curie–Weiss temperature is +53 K for these classical spins.", "Magnons, by UppASD's linear spin-wave theory without anisotropy: their band is 55 meV wide, and some spins twist almost freely, at least in one direction, so no stiffness is given for the long waves.", "The remaining notes are on the crystal's structure and ground state.", "The magnetic order is undecided, since the lowest states are too close to rank with confidence.", "The gap depends on the order: in r²SCAN and on the same k-points, another state, with opposed spins and no net moment, has a gap that is 0.08 eV wider.", "A distortion to a lower symmetry strains the crystal by up to 1.4% and shifts atoms by up to 0.03 Å, which is averaged out in the structure that is given.", "Without a U, the gap in r²SCAN of a compound with moments on an open d shell can be several times too narrow."]}, "run_times": {"this_property": ["r²SCAN single point, 4 runs (32 atoms, 36 k-points, spin-polarised): 17 to 35 s each on 16 vCPUs (AMD EPYC), summing to 1.7 min.", "r²SCAN single point, 2 runs (32 atoms, 48 k-points, spin-polarised): 25 to 34 s each on 16 vCPUs (AMD EPYC).", "UppASD, classical Heisenberg Monte Carlo temperature scan with the model's ground state and spin waves (2 spins and 2 couplings per cell, supercells of some thousands of spins): 27 s on 16 vCPUs (AMD EPYC).", "Together these used 50 vCPU-minutes."]}}